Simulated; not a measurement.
{"title": "The binding of Ti–F pairs in Ru", "host": {"structure": "hexagonal close-packed", "space_group": "P6_3/mmc (194)", "sites_in_the_supercell": 96, "its_shortest_side_Å": 10.8}, "method": "Plane-wave PAW DFT in VASP 6.6.1, at 0 K and with no zero-point energy, in one periodic supercell of the ideal crystal. The learned potential PET-MAD proposed starts, and r²SCAN relaxed them. PBEsol and RPBE are single points on those structures, scaled to each one's own volume, and might themselves prefer others. All three share r²SCAN's corrections for a denser k-mesh and for elastic images. Relaxations were at a fixed lattice, at 420 eV on a 3×3×2 shifted mesh. The pairs' began shaken, and any symmetry that they nearly ended with was then made exact. The guests' values are from final single points at 500 eV, on a 4×4×4 shifted mesh, with Gaussian smearing of 0.2 eV extrapolated to none. The denser mesh is 6×6×6 shifted, with r²SCAN's density held, so VASP warns of its stress and forces, which aren't used. The ratios of the host's axes are r²SCAN's in our DFT code, another code. The potential relaxed 25 placings of the pair, and r²SCAN 6 of those: the nearest few, and the potential's lowest. So a lower form, or a bound one further apart, can have been missed. Sites are compared without the correction for images, with a replaced atom going to the bulk. Alone, Ti was first relaxed without spin, and then given a starting moment in the final point. No lone moment over 0.15 μB lasted, and the pairs ran without spin. A run with spin began with a few cycles of PBEsol+U, which aren't meant to converge, so that its moments started full. No value has a U.", "definitions": "A binding energy is the total energy of the two lone guests' cells, less that of the pair's cell and the perfect one, so it's positive where they attract. It's corrected for each cell's elastic energy with its periodic images, by point dipoles in an anisotropic continuum, from r²SCAN's stresses and stiffness in all three methods. Each guest is on the site that r²SCAN found lowest for it alone, of those listed as tried, and may shift in a pair. Only the lowest place of each sort is given, and another, such as a second kind of void, can lie within 0.03 eV. The host lacks only the atoms that the guests replace. No further vacancy, antisite or third guest takes part, and nothing precipitates, though any of those may lie far lower. Spins are collinear, with no spin–orbit coupling. A relaxation volume is that by which the free crystal would swell, and a moment is that in the atom's own sphere. A guest's neighbours are the host's atoms up to 0.35 Å beyond its nearest. A lone guest's offset of under 0.1 Å from its site may only be left from a shaken start.", "lab_check": "Pairs of two substitutional guests narrowly missed one of our marks against measurements. For five first-neighbour pairs of In in Cu and Ag, measured by perturbed angular correlation (tabulated by Baumvol et al., Phys. Rev. B 22, 5115), r²SCAN's mean error is 0.032 eV, or 29% of their mean binding, where the mark was 30%. But its mean error in their differences is 78% of the mean difference, where the mark was 70%. The sign is right in those five, and in five of six others of In in Ag (measured by Sternik and Królas). The sixth, In–Mn, attracts in the lab, while r²SCAN finds next to no binding. No other host, and no non-metal guest, was checked.", "known_errors": "The cell's size is probably the largest error. Going from 108 to 256 atoms moved r²SCAN's binding energy of the closest pair by 0.004 eV (2%) for Al–Al in Cu and 0.005 (10%) for Cu–Cu in Al, but by 0.08 (48%) for Ti–O in Al, whose greatest fell by 0.06 (60%). So one of under about 0.1 eV may be the cell's, even where the methods agree. Relaxing at the coarser settings can leave 0.02 eV, which is 20% of a weak binding of 0.1 eV. In five cases, denser meshes moved r²SCAN's by up to 0.024 eV (at most 14% of a case's largest), and the other two methods', with the shared correction, by up to 0.04 (at most 42%). In two, a higher cutoff with harder datasets moved them by up to 0.008 eV (5%). Those tests moved a lone guest's relaxation volume by up to 1.3 Å³ (20%). A harder search with the same potential, from another seed, found no lower pair in 6 of 6 cases. All these tests were in Al or Cu, but for one of the self-consistent mesh in Mo. Halving the smearing moves a binding energy by 0.005 eV on average (5% of a weak one), and by up to 0.025. No second code has repeated these values.", "host's_volume_per_atom_Å³": {"r²SCAN": 13.56, "PBEsol": 13.33, "RPBE": 13.97}, "lone_guests_in_r²SCAN": {"Ti": {"site": "in place of Ru", "neighbours_Å": "6 Ru at 2.66, 6 Ru at 2.73", "off_its_site_Å": 0.0, "Bader_charge": 1.43, "moment_μB": 0.0, "relaxation_volume_Å³": 1.8, "principal_elastic_dipoles_eV": [3.2, 3.2, 5.5]}, "F": {"site": "off-centre in a vacancy of Ru", "other_sites_tried_eV_above_it": {"between the sites": 1.45}, "neighbours_Å": "3 Ru at 2.15", "off_its_site_Å": 0.73, "Bader_charge": -0.68, "relaxation_volume_Å³": 0.2, "principal_elastic_dipoles_eV": [-1.3, 1.2, 1.2]}}, "pairs": [{"distance_Å": 1.95, "binding_energy_eV": {"r²SCAN": 0.738, "PBEsol": 0.74, "RPBE": 0.709}, "of_which_the_corrections_eV": {"for_images": -0.001, "to_the_densest_mesh": -0.043}, "r²SCAN": {"their_sites'_distance_Å": 2.71, "shared_neighbours": 4, "change_in_relaxation_volume_Å³": -0.5, "host's_largest_move_Å": 0.11, "Ti": {"neighbours_Å": "2 Ru at 2.62, 2 Ru at 2.67, 1 Ru at 2.69, 1 Ru at 2.70, 1 Ru at 2.72, 2 Ru at 2.73, 1 Ru at 2.81, 1 Ru at 2.82", "off_its_site_Å": 0.06, "Bader_charge": 1.49}, "F": {"neighbours_Å": "2 Ru at 2.39, 1 Ru at 2.42, 1 Ru at 2.55", "off_its_site_Å": 0.82, "Bader_charge": -0.73}}}, {"distance_Å": 1.98, "binding_energy_eV": {"r²SCAN": 0.975, "PBEsol": 0.963, "RPBE": 0.907}, "of_which_the_corrections_eV": {"for_images": 0.0, "to_the_densest_mesh": -0.027}, "r²SCAN": {"their_sites'_distance_Å": 2.65, "shared_neighbours": 2, "change_in_relaxation_volume_Å³": 0.0, "host's_largest_move_Å": 0.08, "Ti": {"neighbours_Å": "2 Ru at 2.64, 2 Ru at 2.67, 2 Ru at 2.68, 1 Ru at 2.71, 2 Ru at 2.74, 2 Ru at 2.84", "off_its_site_Å": 0.07, "Bader_charge": 1.49}, "F": {"neighbours_Å": "2 Ru at 2.14", "off_its_site_Å": 0.87, "Bader_charge": -0.71}}}, {"distance_Å": 3.11, "binding_energy_eV": {"r²SCAN": 0.079, "PBEsol": 0.1, "RPBE": 0.082}, "of_which_the_corrections_eV": {"for_images": 0.0, "to_the_densest_mesh": -0.033}, "r²SCAN": {"their_sites'_distance_Å": 2.65, "shared_neighbours": 0, "change_in_relaxation_volume_Å³": 0.1, "host's_largest_move_Å": 0.08, "Ti": {"neighbours_Å": "2 Ru at 2.63, 2 Ru at 2.68, 1 Ru at 2.71, 2 Ru at 2.73, 2 Ru at 2.74, 2 Ru at 2.78", "off_its_site_Å": 0.12, "Bader_charge": 1.43}, "F": {"neighbours_Å": "2 Ru at 2.16, 1 Ru at 2.18", "off_its_site_Å": 0.7, "Bader_charge": -0.69}}}, {"distance_Å": 3.44, "binding_energy_eV": {"r²SCAN": -0.072, "PBEsol": -0.052, "RPBE": -0.065}, "of_which_the_corrections_eV": {"for_images": 0.0, "to_the_densest_mesh": -0.023}, "r²SCAN": {"their_sites'_distance_Å": 3.79, "shared_neighbours": 2, "change_in_relaxation_volume_Å³": -0.1, "host's_largest_move_Å": 0.06, "Ti": {"neighbours_Å": "2 Ru at 2.65, 2 Ru at 2.66, 2 Ru at 2.68, 2 Ru at 2.72, 2 Ru at 2.73, 2 Ru at 2.74", "off_its_site_Å": 0.01, "Bader_charge": 1.42}, "F": {"neighbours_Å": "3 Ru at 2.15", "off_its_site_Å": 0.72, "Bader_charge": -0.68}}}, {"distance_Å": 3.58, "binding_energy_eV": {"r²SCAN": -0.164, "PBEsol": -0.149, "RPBE": -0.16}, "of_which_the_corrections_eV": {"for_images": 0.0, "to_the_densest_mesh": -0.027}, "r²SCAN": {"their_sites'_distance_Å": 4.27, "shared_neighbours": 3, "change_in_relaxation_volume_Å³": 0.0, "host's_largest_move_Å": 0.05, "Ti": {"neighbours_Å": "3 Ru at 2.64, 3 Ru at 2.70, 6 Ru at 2.73", "off_its_site_Å": 0.03, "Bader_charge": 1.42}, "F": {"neighbours_Å": "3 Ru at 2.13", "off_its_site_Å": 0.73, "Bader_charge": -0.67}}}], "greatest_binding_energy_of_these_eV": {"r²SCAN": 0.975, "PBEsol": 0.963, "RPBE": 0.907}, "the_methods'_agreement": {"r²SCAN's_lowest_form_within_0.15_Å_of_the_closest": "attracts in r²SCAN, PBEsol and RPBE", "each_method's_lowest_form": "attracts in r²SCAN, PBEsol and RPBE", "methods_that_prefer_another_form_than_r²SCAN's_by_over_0.02_eV": "none"}, "pairing_constant": {"about": "The number of pairs over the product of the lone guests' numbers, all three counted per host atom, in a dilute solution at equilibrium. It's summed over the listed forms that bind, each by its number of orientations, and has no vibrational or magnetic entropy, so it's good only to an order of magnitude at best. It's less sure where a lone guest rattles on its site, as F does in Cu, whose 24 orientations could as well count as one. The guests may not move fast enough to reach it.", "log10_at_100_°C": {"r²SCAN": 13.6, "PBEsol": 13.5, "RPBE": 12.7}, "log10_at_400_°C": {"r²SCAN": 7.8, "PBEsol": 7.7, "RPBE": 7.3}}, "atoms_near_r²SCAN's_lowest_pair_Å": "Ti 0.00 0.00 0.00; F 1.31 -0.76 -1.27; Ru 1.42 -2.46 0.01; Ru 2.84 0.00 0.01; Ru 0.07 1.54 2.14; Ru -1.30 -0.83 2.14; Ru -1.31 2.32 0.01; Ru -2.67 -0.03 0.01; Ru 0.04 1.58 -2.17; Ru -1.35 -0.82 -2.17; Ru 1.42 -0.82 2.15; Ru 1.44 2.33 -0.01; Ru -1.30 -2.41 -0.01; Ru 2.80 1.56 -2.15; Ru 0.05 -3.20 -2.15; Ru 2.79 -3.19 -2.15; Ru 4.16 -0.82 -2.15; Ru 0.08 -0.04 -4.26; Ru 1.41 -2.36 -4.25; Ru 2.75 -0.04 -4.25", "doubts": ["Some of these results are doubtful; see the notes after them."], "notes_on_the_results": {"doubts": ["Alone, F is in effect an interstitial bound to a vacancy, so part of a binding may be to the vacancy.", "r²SCAN's binding energy is still -0.16 eV in the farthest form, so further shells, and the guests' periodic images, may matter too."]}, "run_times": ["a reference's energy against its size, by r²SCAN in VASP (2 atoms): 155 s on 32 vCPUs (AMD EPYC).", "a reference's energy against its size, by PBEsol in VASP (2 atoms): 89 s on 32 vCPUs (AMD EPYC).", "a reference's energy against its size, by RPBE in VASP (2 atoms): 108 s on 32 vCPUs (AMD EPYC).", "a relaxation by r²SCAN at the quick settings, in VASP, 14 runs (96 to 97 atoms): 1,445 to 33,849 s each on 32 vCPUs (AMD EPYC, Intel Xeon).", "the strained host, for its stiffness, by r²SCAN in VASP, 6 runs (2 atoms): 556 to 1,048 s each on 32 vCPUs (AMD EPYC).", "tests of the perfect cell for a distortion and a moment, by r²SCAN in VASP (96 atoms): 9,716 s on 32 vCPUs (AMD EPYC).", "a single point by r²SCAN at the final settings, and on a denser mesh with its density held, in VASP, 9 runs (96 to 97 atoms): 3,997 to 15,988 s each on 32 vCPUs (AMD EPYC, Intel Xeon).", "a search with the learned potential PET-MAD, 6 runs: 42 to 154 s each on 8 vCPUs (AMD EPYC, Intel Xeon).", "a single point by PBEsol at the final settings, in VASP, 8 runs (96 atoms): 826 to 2,873 s each on 32 vCPUs (AMD EPYC, Intel Xeon).", "a single point by RPBE at the final settings, in VASP, 8 runs (96 atoms): 623 to 3,317 s each on 32 vCPUs (AMD EPYC, Intel Xeon)."]}